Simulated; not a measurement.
{"formula": "Nd5O4(TeO3)2Cl3", "space_group": "C2/m", "property": "dielectric response", "method": {"name": "r²SCAN perturbation theory, at 0 K", "program": "our DFT code", "known_error": "In our tests against measurements, in r²SCAN, electronic permittivities of main-group and closed-shell compounds were typically 4% too high (65 crystals), and static ones under 20 were 4% off (85, mostly measured at room temperature); in oxides with 4f in the core, three electronic ones were within 7% and four static ones under 30 were 1 to 22% off."}, "notes": ["The indices and the reflectance, at normal incidence, hold well below the gap and above the vibrations, and the polarisability is by Clausius and Mossotti's relation. A single permittivity is a mean over directions, and the single index and the reflectance follow from the mean electronic permittivity. The principal indices are listed lowest first, and the birefringence is their spread.", "Tensors have x along a and y in the plane of a and b, and a Born tensor is that of the atom at its site's listed position, with a row for each direction of the field. An element's sites are numbered in the structure's order.", "The listed frequencies are harmonic, at Γ and transverse, with each degenerate set given once. Stability away from Γ wasn't calculated.", "The values leave out spin–orbit coupling.", "The remaining notes are on the crystal's structure and ground state.", "Nd is calculated as trivalent, with its 4f electrons held in the core, so their moment and levels are left out. Its PAW file is pslibrary's, regenerated with an added f projector that was set by agreement with VASP.", "The gap in r²SCAN is usually too narrow, but the 4f levels that are left out, above all Pr's and Tb's, can really lie inside a wide gap, and make the real one narrower still.", "The ground state's values with spin–orbit coupling are our DFT code's without it, plus the changes that VASP finds in r²SCAN, since our DFT code can't add it with our PAW files that hold 4f electrons in the core."], "values": {"static_permittivity": 17.6, "electronic_permittivity": 3.8, "ionic_permittivity": 13.8, "refractive_index": 1.95, "principal_refractive_indices": [1.89, 1.951, 2.002], "birefringence": 0.112, "reflectance_below_the_gap": 0.103, "electronic_polarisability_Å3_per_formula_unit": 42.5, "static_permittivity_tensor": [[13.3, 0, -0.6], [0, 30.5, 0], [-0.6, 0, 9.09]], "electronic_permittivity_tensor": [[3.95, 0, -0.15], [0, 3.81, 0], [-0.15, 0, 3.63]], "born_charges_e": [{"site": "Nd1", "mean": 3.98, "tensor": [[4.71, 0, 0.35], [0, 3.46, 0], [0.21, 0, 3.76]]}, {"site": "Nd2", "mean": 3.78, "tensor": [[3.96, 0, -0.35], [0, 4.17, 0], [-0.27, 0, 3.2]]}, {"site": "Nd3", "mean": 4.1, "tensor": [[4.47, 0, -0.3], [0, 4.22, 0], [-0.58, 0, 3.6]]}, {"site": "Te", "mean": 3.49, "tensor": [[3.99, 0, -0.14], [0, 3.29, 0], [0.05, 0, 3.2]]}, {"site": "Cl1", "mean": -1.53, "tensor": [[-0.97, 0, 0.34], [0, -1.54, 0], [0.28, 0, -2.09]]}, {"site": "Cl2", "mean": -1.41, "tensor": [[-1.56, 0, 0.4], [0, -1.27, 0], [0.27, 0, -1.41]]}, {"site": "O1", "mean": -2.03, "tensor": [[-3.86, 0, -0.94], [0, -1.14, 0], [-0.26, 0, -1.09]]}, {"site": "O2", "mean": -2.05, "tensor": [[-1.88, 0.46, 0.29], [0.35, -2.34, -0.75], [0.03, -0.33, -1.92]]}, {"site": "O3", "mean": -2.52, "tensor": [[-2.55, -0.22, 0.21], [-0.09, -2.77, -0.05], [0.24, -0.08, -2.24]]}], "infrared_active_frequencies_cm-1": [38, 73, 97, 101, 104, 106, 124, 127, 131, 141, 153, 158, 164, 177, 195, 201, 219, 234, 291, 310, 314, 339, 377, 390, 420, 490, 542, 623, 681, 839], "permittivity_that_each_adds": [6.78, 0.54, 0.06, 0.55, 0.38, 0.16, 0.01, 0.15, 0.28, 0.19, 0.07, 0.76, 0.03, 0.07, 0.06, 0.11, 0.31, 0.23, 0.11, 1.18, 0.72, 0.25, 0.07, 0.0, 0.17, 0.22, 0.03, 0.16, 0.11, 0.1], "other_optical_frequencies_cm-1": [42, 68, 91, 105, 115, 124, 131, 139, 153, 165, 178, 180, 201, 213, 248, 323, 345, 360, 372, 384, 421, 447, 526, 538, 625, 693, 843], "highest_polar_longitudinal_frequency_cm-1": 880}, "structure": {"cell": {"a": 12.762, "b": 5.668, "c": 10.196, "beta": 90.32}, "sites": [["Nd", "2a", 0, 0, 0], ["Nd", "4i", 0.2908, 0, 0.1052], ["Nd", "4i", 0.3985, 0, 0.7684], ["Te", "4i", 0.0854, 0, 0.6733], ["Cl", "2d", 0, 0.5, 0.5], ["Cl", "4i", 0.1624, 0, 0.3491], ["O", "4i", 0.2246, 0, 0.7192], ["O", "8j", 0.052, 0.2415, 0.7957], ["O", "8j", 0.1456, 0.2534, 0.058]], "relaxed_in": "r²SCAN", "starting_structure": "a calculated one from the Materials Project"}, "ground_state": {"method": "r²SCAN", "program": "our DFT code", "energy_above_hull_meV_per_atom": 0, "magnetic_order_without_4f_moments": "none"}, "notes_on_the_results": {"notes": ["Of the 13.8 that the ions add to the mean permittivity, 6.78 comes from the vibration at 38 cm⁻¹ (kinetic energy 37% O, 33% Nd and 21% Cl) and 1.18 from that at 310 cm⁻¹ (89% O). The polar vibrations' mean frequency, weighted by what each adds and taken over inverse squares, is 53 cm⁻¹.", "The lowest optical vibration's kinetic energy is 37% O, 33% Nd and 21% Cl, and the highest one's 94% O.", "The structure's symmetry forbids piezoelectricity."]}, "run_times": {"this_property": ["Our DFT code, r²SCAN DFPT Γ-point phonons, permittivity and Born charges with their ground state (20 atoms, 30 k-points, 288-point k-mesh for the field's response in a reduced basis): 20 min on 16 vCPUs (AMD EPYC)."]}}